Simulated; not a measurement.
{"title": "Co-reactant's ligand exchange, on hydroxylated monoclinic ZrO₂(-111), with 4.5 bridging OH per nm²: first Zr(MeCp)₂Me(OMe) binds at O–H and loses Me as CH₄; and in this step H₂O replaces the grafted group's OMe with OH, releasing MeOH", "sort": "co-reactant's ligand exchange", "process": "Steps of this sort occur in a co-reactant's half-cycle of atomic layer deposition. These molecules and this surface are one of many combinations that were calculated for comparison, and need not be a working process.", "equation": "O–Zr(MeCp)₂(OMe)* + H₂O → O–Zr(MeCp)₂(OH)* + MeOH", "notation": "A star marks what is bound to the surface. The atoms before a grafted atom count the surface's hydrogens that its ligands have taken, and it may be bonded to more. MeCp is methylcyclopentadienyl, Me is methyl and OMe is methoxo.", "surface": "hydroxylated monoclinic ZrO₂(-111), with 4.5 bridging OH per nm², carrying the product of O–H* + Zr(MeCp)₂Me(OMe) → O–Zr(MeCp)₂(OMe)* + CH₄. Its Zr atom is bonded to one O of the face's own", "molecules": ["Zr(MeCp)₂Me(OMe), methoxo(methyl)bis(methylcyclopentadienyl)zirconium", "H₂O, water", "MeOH, methanol"], "series": [{"series": "on several surfaces: first Zr(MeCp)₂Me(OMe) binds at X–H and loses Me as CH₄; and in this step H₂O replaces the grafted group's OMe with OH, releasing MeOH", "what_changes": "the surface", "here": "hydroxylated monoclinic ZrO₂(-111), with 4.5 bridging OH per nm²"}], "method": {"slab": "The slab was cut from the bulk crystal, with 3 trilayers, of which the lowest is held. Water was split on it, at places that were sought with the learned potential PET-MAD and ranked in r²SCAN+rVV10. Its back has the same ending, which is held too. The cell has r²SCAN+rVV10's own lattice constants. Every OH bridges two Zr, whereas half of those on the like face of HfO₂ are terminal, so the two differ in their sites as well as their cation. For this record DFT relaxed all but the 45 held atoms of the slab's 157 (Zr₃₇C₁₃H₂₈O₇₉), in a periodic cell of 11.97 by 12.18 Å at 114° (1.33 nm²) that is 30 Å high. Any DFT that went into making the slab beforehand, as for its lattice constants, was done in our DFT code, another plane-wave PAW code.", "dft": "Plane-wave PAW DFT in VASP 6.6.1, with a cutoff of 500 eV, the Γ point alone, Gaussian smearing of 0.01 eV and a dipole correction. Each gas is one molecule in a box, at the same cutoff. The PAW datasets are VASP's C_GW_new, H_GW, O_GW_new and Zr_sv_GW, whose projectors are applied in real space on slabs. Structures were converged on r²SCAN+rVV10's own forces, to 0.03 eV/Å unless a doubt says otherwise, by our optimiser, in which a learned potential only chooses the next point. Each energy is then a single point from a fresh start, with its total moment held at a whole number. Where a closed shell on a slab had orbitals that polarise easily, or a narrow gap, a start with opposed moments was tried too, and a triplet if that won, if the gap was narrow or, in r²SCAN+rVV10, if one atom had filled and empty levels close together. A molecule with a small gap was tried at other total moments. Other methods began from r²SCAN+rVV10's moments, and on a slab kept an open shell's total. The lowest state is given, and that search can miss a lower one. The values in HSE06-D3(BJ), rev-vdW-DF2 and RPBE are such single points on r²SCAN+rVV10's structures, and not those methods' own minima or saddles. RPBE has no dispersion term, so can put a state that dispersion binds, as it does a large adsorbed molecule, far too high. Short launches in RPBE start each run, seed its spins, and print the charges of r²SCAN+rVV10's orbitals, which they then hold still. Their energies and forces, of which VASP can warn, aren't used.", "search": "Paths were searched with the potential PET-MAD (PET-MAD-S 1.6, learned from r²SCAN without spin), with D3(BJ) added. From 2 choices of reacting atoms it relaxed 238 poses with the bonds half made, tried to climb from 33 of them to saddles, and drove the bonds from 20 other starts, and found 18 paths, repeats included. The choices were of these sorts: at the grafted Zr, with the molecule's hydrogen going straight to the OMe; at the grafted Zr, with the molecule's proton passed on by an OH bonded to two Zr. A second learned potential made 156 further searches for saddles and relaxed 200 poses of the adsorbed gas. The path that is given began as the second potential's proposal. One of the lowest paths was then tried in DFT. Each saddle has a negative curvature in DFT, and was followed down on both sides. A lower path, or another reaction altogether, may exist. Any barrier between the gas and the path's start wasn't searched for in DFT.", "zero_point_terms": "They are harmonic, from the vibrations of 10 atoms at and around the reacting bonds, with all the others held. Each is for r²SCAN+rVV10's own states, and needn't suit a method whose value is between others. DFT's are from central differences of 0.03 Å, which soften the turning of an X–H, so that a free H₂'s or HF's reads up to about 200i cm⁻¹. "}, "known_errors": ["This sort of step missed our check against measurements. Against 4 measured apparent activation energies, of silanes with silica's OH and of water with Al–CH₃, with zero-point terms added, r²SCAN+rVV10 was off by 0.27 eV on average (31% of their mean size), and too low in 2. On the same structures the error was 0.26 eV (30%) in HSE06-D3(BJ), 0.28 eV (33%) in rev-vdW-DF2, 0.48 eV (56%) in RPBE. Of 5 differences over 0.3 eV between those cases, r²SCAN+rVV10 had the right sign in 3, and was off by 0.45 eV (55%) on average. One reference was measured in supercritical CO₂, and one is our slope through two measured rates. No barrier of a metal precursor, or on a nitride, was checked. As a rough test of energies, one molecule's ligand exchanges in r²SCAN+rVV10 released this share of a whole cycle's measured heat, which includes the film's condensation: 72% for Al₂O₃. These checks, and any counts of repeated searches, are from calculations in our DFT code, another code. On our DFT code's structures for 81 cases, VASP's barriers and energies differed from that code's by a mean 0.016 eV in r²SCAN+rVV10 (1.4% of their mean size), by 0.009 eV or less in HSE06-D3(BJ) and RPBE (under 1%), and by 0.031 eV in rev-vdW-DF2 (3%). In the 38 quickest of 64 cases that were repeated whole, r²SCAN+rVV10's values differed by a median 0.013 eV (1%). But three of those searches ended with another path or site, and had values up to fourfold, or 1.5 eV, apart.", "In 97 random steps of this kind, searched with one potential, a second search with twice the tries found a path more than 0.1 eV lower, or one with no barrier, in 16, where barriers averaged 0.9 eV. Three slower ones hadn't ended, and neither search can find a mechanism that wasn't among its routes.", "In our DFT code, a finer k-mesh moved barriers and reaction energies by under 0.01 eV on average (under 1%), and by 0.17 eV at most.", "Energies are electronic ones, extrapolated to no smearing, with no zero-point, thermal or entropy terms and no spin–orbit coupling. They hold for this slab and coverage, and the slab's size wasn't varied for this case."], "doubts": ["Some of these results are doubtful; see the notes after them."], "reacting_bonds": {"site_and_mechanism": "at the grafted Zr, with the molecule's hydrogen going straight to the OMe", "bonds_to_form": ["H159–O154", "Zr126–O158"], "bonds_to_break": ["O158–H159"], "bonds_free_to_break_or_stay": ["Zr105–O154", "Zr126–O154"]}, "outcome": "Two saddles were found on the path.", "values": [{"quantity": "barrier", "definition": "The energy of saddle 1 less that of the path's start. It's the path's largest rise from a minimum to a later saddle. In RPBE, another of the path's saddles or minima gives a larger value, which is the one given.", "eV": {"r²SCAN+rVV10": 1.34, "HSE06-D3(BJ)": 1.34, "rev-vdW-DF2": 1.17, "RPBE": 0.77}, "agreement": "The slab's 3 methods with dispersion span 0.17 eV, or 13% of r²SCAN+rVV10's value.", "zero_point_term_to_add_eV": {"r²SCAN+rVV10": -0.01}}, {"quantity": "saddle's energy from the gas", "definition": "The energy of saddle 1 less that of the reactants apart. It's negative where the saddle lies below the gas's level. In RPBE, another of the path's saddles or minima gives a larger value, which is the one given.", "eV": {"r²SCAN+rVV10": 0.11, "HSE06-D3(BJ)": 0.11, "rev-vdW-DF2": 0.08, "RPBE": 0.07}, "agreement": "The slab's 3 methods with dispersion agree on the sign, and span 0.03 eV, or 27% of r²SCAN+rVV10's value. RPBE, without dispersion, has the same sign as r²SCAN+rVV10.", "zero_point_term_to_add_eV": {"r²SCAN+rVV10": 0.08}}, {"quantity": "reverse barrier, out of an earlier well", "definition": "The energy of saddle 1 less that of intermediate 1. It's the largest such rise on the way back from the path's end. Intermediate 1 comes before the step's own change is complete, and from the path's end back to it the largest rise is only 0.44 eV in r²SCAN+rVV10.", "eV": {"r²SCAN+rVV10": 0.81, "HSE06-D3(BJ)": 0.77, "rev-vdW-DF2": 0.77, "RPBE": 0.62}, "agreement": "The slab's 3 methods with dispersion span 0.04 eV, or 5% of r²SCAN+rVV10's value.", "zero_point_term_to_add_eV": {"r²SCAN+rVV10": -0.02}}, {"quantity": "adsorption energy", "definition": "The energy of the path's start less that of the reactants apart. It's negative where the gas binds. The value includes a change of the surface's own, in which Zr97–O119 parted. Only places near the reacting sites were searched.", "eV": {"r²SCAN+rVV10": -1.23, "HSE06-D3(BJ)": -1.23, "rev-vdW-DF2": -1.09, "RPBE": -0.56}, "agreement": "The slab's 3 methods with dispersion agree on the sign, and span 0.14 eV, or 11% of r²SCAN+rVV10's value. RPBE, without dispersion, has the same sign as r²SCAN+rVV10.", "zero_point_term_to_add_eV": {"r²SCAN+rVV10": 0.09}}, {"quantity": "reaction energy", "definition": "The energy of the products apart less that of the reactants apart. It's negative where the step releases energy. The surface after was relaxed from this path's end, and may not be in its lowest form.", "eV": {"r²SCAN+rVV10": -0.06, "HSE06-D3(BJ)": -0.07, "rev-vdW-DF2": -0.04, "RPBE": -0.33}, "agreement": "The slab's 3 methods with dispersion agree on the sign, and span 0.03 eV. RPBE, without dispersion, has the same sign as r²SCAN+rVV10.", "zero_point_term_to_add_eV": {"r²SCAN+rVV10": 0.05}}, {"quantity": "reaction energy before anything leaves", "definition": "The energy of the path's end less that of the reactants apart.", "eV": {"r²SCAN+rVV10": -0.58, "HSE06-D3(BJ)": -0.62, "rev-vdW-DF2": -0.52, "RPBE": -0.38}, "agreement": "The slab's 3 methods with dispersion agree on the sign, and span 0.10 eV, or 17% of r²SCAN+rVV10's value. RPBE, without dispersion, has the same sign as r²SCAN+rVV10.", "zero_point_term_to_add_eV": {"r²SCAN+rVV10": 0.09}}, {"quantity": "desorption energy of what leaves", "definition": "The energy of the products apart less that of the path's end. It includes the surface's relaxation afterwards, and no barrier to it was searched for.", "eV": {"r²SCAN+rVV10": 0.52, "HSE06-D3(BJ)": 0.55, "rev-vdW-DF2": 0.48, "RPBE": 0.05}, "agreement": "The slab's 3 methods with dispersion agree on the sign, and span 0.07 eV, or 13% of r²SCAN+rVV10's value. RPBE, without dispersion, has the same sign as r²SCAN+rVV10.", "zero_point_term_to_add_eV": {"r²SCAN+rVV10": -0.04}}], "rate_constants": {"about": "log₁₀ of rates in s⁻¹ over one saddle at one site, by harmonic transition-state theory. Each takes its method's energies, and r²SCAN+rVV10's quantum vibrations of the atoms that the zero-point terms cover, with those under 50 cm⁻¹ raised to that. The spread is that of the methods with dispersion. It isn't the whole error, since tunnelling, other paths, anharmonic motion and the other atoms' entropy are left out. None is given where a barrier is too low for the theory, or from a molecule that the method binds by under 3kT. They haven't been checked against measurements, and aren't rates of growth or etching.", "tables": [{"of": "From the gas over saddle 1. It's for a free site and an ideal gas at 1 Torr, and holds while adsorbed molecules mostly desorb again. None is given where they would mostly fill the site. In RPBE another saddle or minimum gives a larger rise, so there the step is probably slower.", "rates": [{"celsius": 300, "log10_per_second": {"r²SCAN+rVV10": 1.0, "HSE06-D3(BJ)": 1.0, "rev-vdW-DF2": 1.3, "RPBE": 2.7}, "spread_in_decades": 0.3}, {"celsius": 400, "log10_per_second": {"r²SCAN+rVV10": 1.3, "HSE06-D3(BJ)": 1.3, "rev-vdW-DF2": 1.5, "RPBE": 2.7}, "spread_in_decades": 0.2}]}, {"of": "From the path's start over saddle 1. The molecule can desorb instead, so this doesn't rank gases by how readily they react. In RPBE another saddle or minimum gives a larger rise, so there the step is probably slower.", "rates": [{"celsius": 100, "log10_per_second": {"r²SCAN+rVV10": -4.8, "HSE06-D3(BJ)": -4.8, "rev-vdW-DF2": -2.5, "RPBE": 6.8}, "spread_in_decades": 2.3}, {"celsius": 200, "log10_per_second": {"r²SCAN+rVV10": -0.9, "HSE06-D3(BJ)": -0.9, "rev-vdW-DF2": 0.9, "RPBE": 8.3}, "spread_in_decades": 1.8}, {"celsius": 300, "log10_per_second": {"r²SCAN+rVV10": 1.7, "HSE06-D3(BJ)": 1.7, "rev-vdW-DF2": 3.2, "RPBE": 9.2}, "spread_in_decades": 1.5}, {"celsius": 400, "log10_per_second": {"r²SCAN+rVV10": 3.5, "HSE06-D3(BJ)": 3.5, "rev-vdW-DF2": 4.8, "RPBE": 9.9}, "spread_in_decades": 1.3}]}, {"of": "Backwards from intermediate 1 over saddle 1.", "rates": [{"celsius": 100, "log10_per_second": {"r²SCAN+rVV10": 2.1, "HSE06-D3(BJ)": 2.6, "rev-vdW-DF2": 2.7, "RPBE": 4.7}, "spread_in_decades": 0.6}, {"celsius": 200, "log10_per_second": {"r²SCAN+rVV10": 4.4, "HSE06-D3(BJ)": 4.9, "rev-vdW-DF2": 4.9, "RPBE": 6.5}, "spread_in_decades": 0.5}, {"celsius": 300, "log10_per_second": {"r²SCAN+rVV10": 6.0, "HSE06-D3(BJ)": 6.4, "rev-vdW-DF2": 6.4, "RPBE": 7.7}, "spread_in_decades": 0.4}, {"celsius": 400, "log10_per_second": {"r²SCAN+rVV10": 7.1, "HSE06-D3(BJ)": 7.4, "rev-vdW-DF2": 7.4, "RPBE": 8.6}, "spread_in_decades": 0.3}]}]}, "notes": ["A separate search over sites and conformers found no product of this equation alone that lies more than 0.05 eV below this path's.", "DFT's first path began with a bond already parted or formed, and the way there raised its top to +0.29 eV from the reactants apart in r²SCAN+rVV10. It then tried the proposed paths that start whole and whose saddles lay below that. This record gives the second path. The first's last energy is +0.06 eV.", "HSE06-D3(BJ)'s exact exchange is on VASP's coarser grid (PRECFOCK = Fast). "], "states": {"about": "All of these are r²SCAN+rVV10's, unless a key names another method. An atom's number is its place in the cell, and a bonded neighbour is any atom within about 1.3 times the sum of the covalent radii, which at a saddle can be a mere contact. Energies count from the surface before the step, with any arriving gas far away. An imaginary wavenumber is from DFT's curvature along a direction that the optimiser's model gave, so its size is roughly a lower limit. Stiff vibrations are the harmonic ones above 1300 cm⁻¹, of the atoms around the reacting bonds alone. A slab's gap and edges are those of the whole thin slab at its k-points, surface states and underside included, so they aren't the material's own. Where a molecule has no bound empty level, its LUMO is a state of its box. The dipole is the whole cell's, and is positive where its positive end is on top. Bader's charges are from VASP's smooth valence density, in basins that critic2 found, and in tests lay up to 0.23 e from those of our DFT code (about 6% of Si's, and 10% of H's). Bader's charges are left out where their basins were doubtful, and on a slab with covalent bonds between like atoms, where their signs can mislead. Hirshfeld's are on another scale, and are usually several times smaller. ", "in_order": [{"state": "the surface before the step", "is": "a minimum", "lengths_Å": {"Zr105–O154": 2.38, "Zr126–O154": 2.15}, "stiff_vibrations_per_cm": [1455, 1481, 1491, 2965, 3033, 3038], "bonded_neighbours_Å": {"Zr105": "O84 2.07, O108 2.13, O112 2.19, O85 2.20, O110 2.22, O115 2.23, O154 2.38", "Zr126": "O118 1.92, O154 2.15, 10 C at 2.52 to 2.66", "O154": "C153 1.42, Zr126 2.15, Zr105 2.38"}, "hirshfeld_charges_e": {"O154": -0.3}, "gap_eV": {"r²SCAN+rVV10": 3.56, "HSE06-D3(BJ)": 4.37}, "band_edges_from_the_vacuum_eV": {"r²SCAN+rVV10": {"highest_filled": -5.19, "lowest_empty": -1.63}, "HSE06-D3(BJ)": {"highest_filled": -5.59, "lowest_empty": -1.22}}, "dipole_e_Å": 0.35}, {"state": "the arriving gas", "is": "a molecule of H₂O", "lengths_Å": {"O158–H159": 0.96}, "stiff_vibrations_per_cm": [1629, 3778, 3882], "bonded_neighbours_Å": {"O158": "H159 0.96, H160 0.96", "H159": "O158 0.96"}, "bader_charges_e": {"O158": -1.25, "H159": 0.62}, "hirshfeld_charges_e": {"O158": -0.31, "H159": 0.15}, "homo_lumo_gap_eV": {"r²SCAN+rVV10": 7.19, "HSE06-D3(BJ)": 7.95}}, {"state": "the path's start", "is": "a minimum", "energy_eV": -1.23, "lengths_Å": {"H159–O154": 6.01, "Zr126–O158": 7.09, "O158–H159": 1.05, "Zr105–O154": 2.39, "Zr126–O154": 2.14}, "bonded_neighbours_Å": {"Zr105": "O84 2.07, O108 2.14, O110 2.15, O112 2.18, O85 2.20, O115 2.23, O154 2.39", "Zr126": "O118 1.91, O154 2.14, 10 C at 2.51 to 2.66", "O154": "C153 1.42, Zr126 2.14, Zr105 2.39", "O158": "H160 0.96, H159 1.05, Zr97 2.27", "H159": "O158 1.05"}, "hirshfeld_charges_e": {"O154": -0.3, "O158": -0.26, "H159": 0.1}, "gap_eV": {"r²SCAN+rVV10": 3.63, "HSE06-D3(BJ)": 4.44}, "dipole_e_Å": 0.41, "other_bonds_since_the_reactants": "Zr97–O158 formed, and Zr97–O119 parted"}, {"state": "saddle 1", "is": "a saddle", "energy_eV": 0.11, "lengths_Å": {"H159–O154": 2.4, "Zr126–O158": 5.25, "O158–H159": 0.97, "Zr105–O154": 4.01, "Zr126–O154": 2.02}, "angles_deg": {"O158–H159–O154": 161, "Zr105–O154–H159": 56, "Zr126–O154–H159": 161, "H159–O158–Zr126": 21, "O154–Zr126–O158": 14}, "bonded_neighbours_Å": {"Zr105": "O84 1.97, O108 2.10, O85 2.16, O115 2.19, O112 2.20, O110 2.24", "Zr126": "O118 1.95, O154 2.02, 10 C at 2.53 to 2.63", "O154": "C153 1.41, Zr126 2.02", "O158": "H159 0.97, H160 0.98", "H159": "O158 0.97"}, "hirshfeld_charges_e": {"O154": -0.32, "O158": -0.26, "H159": 0.13}, "gap_eV": {"r²SCAN+rVV10": 3.22, "HSE06-D3(BJ)": 4.03}, "dipole_e_Å": 0.06}, {"state": "intermediate 1", "is": "a minimum", "energy_eV": -0.7, "lengths_Å": {"H159–O154": 1.49, "Zr126–O158": 3.97, "O158–H159": 1.02, "Zr105–O154": 4.44, "Zr126–O154": 2.05}, "bonded_neighbours_Å": {"Zr105": "O84 2.04, O108 2.16, O110 2.17, O85 2.17, O115 2.23, O158 2.26, O112 2.28", "Zr126": "O118 1.94, O154 2.05, 10 C at 2.52 to 2.62", "O154": "C153 1.41, Zr126 2.05", "O158": "H160 0.97, H159 1.02, Zr105 2.26", "H159": "O158 1.02"}, "hirshfeld_charges_e": {"O154": -0.26, "O158": -0.26, "H159": 0.11}, "gap_eV": {"r²SCAN+rVV10": 3.61, "HSE06-D3(BJ)": 4.43}, "dipole_e_Å": 0.4, "other_bonds_since_the_reactants": "Zr105–O158 formed"}, {"state": "saddle 2", "is": "a saddle", "energy_eV": -0.14, "lengths_Å": {"H159–O154": 1.06, "Zr126–O158": 2.73, "O158–H159": 1.37, "Zr105–O154": 4.28, "Zr126–O154": 2.27}, "angles_deg": {"O158–H159–O154": 150, "Zr105–O154–H159": 14, "Zr126–O154–H159": 89, "H159–O158–Zr126": 65, "O154–Zr126–O158": 55}, "stiff_vibrations_per_cm": [1470, 1483, 1494, 2235, 2998, 3067, 3085, 3676], "bonded_neighbours_Å": {"Zr105": "O84 2.07, O85 2.16, O108 2.18, O110 2.18, O158 2.21, O115 2.24, O112 2.25", "Zr126": "O118 1.94, O154 2.27, O158 2.73, 10 C at 2.50 to 2.62", "O154": "H159 1.06, C153 1.41, Zr126 2.27", "O158": "H160 0.97, Zr105 2.21, Zr126 2.73", "H159": "O154 1.06"}, "hirshfeld_charges_e": {"O154": -0.21, "O158": -0.32, "H159": 0.09}, "gap_eV": {"r²SCAN+rVV10": 3.8, "HSE06-D3(BJ)": 4.64}, "dipole_e_Å": 0.58, "other_bonds_since_the_reactants": "Zr105–O158 formed"}, {"state": "the path's end", "is": "a minimum", "energy_eV": -0.58, "lengths_Å": {"H159–O154": 0.97, "Zr126–O158": 2.18, "O158–H159": 1.93, "Zr105–O154": 4.3, "Zr126–O154": 4.09}, "bonded_neighbours_Å": {"Zr105": "O84 2.06, O108 2.14, O85 2.18, O110 2.21, O112 2.22, O115 2.22, O158 2.33", "Zr126": "O118 1.93, O158 2.18, 10 C at 2.51 to 2.64", "O154": "H159 0.97, C153 1.42", "O158": "H160 0.97, Zr126 2.18, Zr105 2.33", "H159": "O154 0.97"}, "hirshfeld_charges_e": {"O154": -0.22, "O158": -0.35, "H159": 0.11}, "gap_eV": {"r²SCAN+rVV10": 3.58, "HSE06-D3(BJ)": 4.4}, "dipole_e_Å": 0.17, "other_bonds_since_the_reactants": "Zr105–O158 formed"}, {"state": "the surface after the step", "is": "a minimum", "lengths_Å": {"Zr126–O158": 2.16}, "stiff_vibrations_per_cm": [3732], "bonded_neighbours_Å": {"Zr105": "O84 2.07, O108 2.15, O85 2.19, O110 2.20, O112 2.21, O115 2.22, O158 2.31", "Zr126": "O118 1.93, O158 2.16, 10 C at 2.52 to 2.65", "O158": "H160 0.97, Zr126 2.16, Zr105 2.31"}, "hirshfeld_charges_e": {"O158": -0.37}, "gap_eV": {"r²SCAN+rVV10": 3.65, "HSE06-D3(BJ)": 4.46}, "band_edges_from_the_vacuum_eV": {"r²SCAN+rVV10": {"highest_filled": -5.25, "lowest_empty": -1.61}, "HSE06-D3(BJ)": {"highest_filled": -5.66, "lowest_empty": -1.19}}, "dipole_e_Å": 0.37, "other_bonds_since_the_reactants": "Zr105–O158 formed"}, {"state": "the leaving gas", "is": "a molecule of CH₄O", "lengths_Å": {"H159–O154": 0.96}, "stiff_vibrations_per_cm": [1367, 1468, 1487, 1500, 2982, 3036, 3112, 3801], "bonded_neighbours_Å": {"O154": "H159 0.96, C153 1.42", "H159": "O154 0.96"}, "bader_charges_e": {"O154": -1.16, "H159": 0.6}, "hirshfeld_charges_e": {"O154": -0.24, "H159": 0.16}, "homo_lumo_gap_eV": {"r²SCAN+rVV10": 6.4, "HSE06-D3(BJ)": 7.08}}]}, "structures": {"about": "Positions in Å of the reacting groups and the atoms that hold them, with the vacuum along +z. The slab is periodic in its plane, so two bonded atoms may be printed a cell apart. The minima and saddles are r²SCAN+rVV10's.", "the path's start": "O84 0.45 10.19 13.20; O85 -2.39 11.01 13.53; Zr97 2.77 13.15 14.31; Zr105 -0.61 10.94 14.82; O108 -1.49 8.99 14.90; O110 0.81 12.56 14.75; O112 -1.66 12.83 15.14; O115 1.20 10.00 15.73; Zr126 -2.90 9.64 18.02; C153 -0.28 11.25 17.97; O154 -1.26 10.68 17.10; H155 0.13 12.17 17.53; H156 0.53 10.54 18.14; H157 -0.72 11.52 18.94; O158 2.87 13.49 16.55; H159 3.82 13.88 16.78; H160 2.22 14.14 16.84", "saddle 1": "O84 0.51 10.32 13.14; O85 -2.38 11.02 13.49; Zr97 2.83 13.22 14.33; Zr105 -0.56 10.94 14.67; O108 -1.45 9.06 14.91; O110 0.89 12.63 14.90; O112 -1.65 12.80 15.15; O115 1.09 9.94 15.70; Zr126 -3.53 9.38 18.32; C153 -1.28 11.12 19.56; O154 -1.95 10.64 18.41; H155 -1.06 12.19 19.46; H156 -0.33 10.59 19.71; H157 -1.88 11.01 20.47; O158 0.98 11.96 17.56; H159 0.07 11.80 17.83; H160 0.92 12.44 16.70", "saddle 2": "O84 0.49 10.21 13.19; O85 -2.38 11.02 13.54; Zr97 2.80 13.20 14.33; Zr105 -0.60 10.97 14.77; O108 -1.45 8.96 14.86; O110 0.85 12.59 14.85; O112 -1.69 12.91 15.13; O115 1.13 9.95 15.77; Zr126 -3.15 9.22 18.25; C153 -0.07 10.23 19.74; O154 -1.24 10.23 18.94; H155 0.50 11.14 19.55; H156 0.57 9.36 19.52; H157 -0.35 10.21 20.79; O158 -1.63 10.91 16.73; H159 -1.13 10.66 17.98; H160 -1.96 11.82 16.74", "the path's end": "O84 0.47 10.23 13.19; O85 -2.38 11.01 13.54; Zr97 2.80 13.20 14.33; Zr105 -0.60 10.94 14.80; O108 -1.47 8.99 14.91; O110 0.86 12.59 14.87; O112 -1.68 12.85 15.15; O115 1.18 9.97 15.72; Zr126 -2.88 9.66 18.03; C153 2.08 11.57 18.42; O154 0.76 11.32 18.87; H155 2.11 12.27 17.57; H156 2.60 10.64 18.15; H157 2.63 12.03 19.24; O158 -1.35 10.82 17.00; H159 0.21 11.02 18.12; H160 -1.56 11.77 17.09"}, "notes_on_the_results": {"doubts": ["At saddle 1 none of the step's own bonds is clearly forming or breaking: each is either well beyond a bond's length or little changed by the unstable mode, in which H159 moves most. So it's either a very loose saddle or that of another motion on the way, such as a group's turning. Values that rest on it are this path's, and a better path may lie lower.", "In the path's start, from which the barrier counts, the gas is bonded to Zr97 and not to the reacting site. It binds there by 1.23 eV in r²SCAN+rVV10, so much of that value may be its release, and not the reaction's own barrier."]}, "run_times": ["search for the lowest product with the learned potential PET-MAD and D3(BJ), 2 runs (160 to 162 atoms): 558 to 1,109 s each on 16 vCPUs (AMD EPYC).", "first guesses at the step's saddles with the learned potential PET-MAD and D3(BJ), 2 runs (160 to 162 atoms): 950 to 981 s each on 16 vCPUs (AMD EPYC).", "relaxations with a learned potential, and not DFT, 3 runs (154 to 160 atoms): 49 to 74 s each on one shared H100.", "checks of the proposed structures with the learned potential PET-MAD and D3(BJ), 3 runs (160 to 162 atoms): 95 to 665 s each on 8 vCPUs (AMD EPYC, Intel Xeon).", "r²SCAN+rVV10 relaxation in VASP, with the learned potential PET-MAD choosing the steps (126 atoms): 904 s on 16 vCPUs (Intel Xeon).", "r²SCAN+rVV10 single point in VASP, after a rough start in RPBE, 29 runs (126 to 160 atoms): 353 to 1,001 s each on 32 vCPUs (AMD EPYC, Intel Xeon).", "r²SCAN+rVV10 relaxation of a molecule in VASP, with the learned potential PET-MAD choosing the steps, 5 runs (3 to 36 atoms): 70 to 4,364 s each on 8 vCPUs (AMD EPYC, Intel Xeon).", "r²SCAN+rVV10 single point of a molecule in VASP, after a rough start in RPBE, 5 runs (3 to 36 atoms): 86 to 343 s each on 8 vCPUs (AMD EPYC, Intel Xeon).", "r²SCAN+rVV10 relaxation in VASP, with the learned potential PET-MAD choosing the steps, 18 runs (154 to 160 atoms): 453 to 2,997 s each on 32 vCPUs (AMD EPYC, Intel Xeon).", "relaxations with the learned potential PET-MAD and D3(BJ), 2 runs (154 to 157 atoms): 242 to 263 s each on 16 vCPUs (AMD EPYC, Intel Xeon).", "search for the step's paths with the learned potential PET-MAD and D3(BJ) (160 atoms): 11,120 s on 16 vCPUs (AMD EPYC).", "searches for saddles and their ends with a learned potential, and not DFT, 3 runs (160 atoms): 32 to 849 s each on one shared H100.", "turning groups about their bonds, with no energies: 3 s on 4 vCPUs (AMD EPYC).", "r²SCAN+rVV10 search for saddles and their ends in VASP, with the learned potential PET-MAD choosing the steps, 4 runs (160 atoms): 12,968 to 17,811 s each on 32 vCPUs (AMD EPYC, Intel Xeon).", "rev-vdW-DF2 single point in VASP, after a rough start in RPBE, 14 runs (154 to 160 atoms): 337 to 722 s each on 16 vCPUs (AMD EPYC, Intel Xeon).", "RPBE single point in VASP, after a rough start in RPBE, 14 runs (154 to 160 atoms): 272 to 587 s each on 16 vCPUs (AMD EPYC, Intel Xeon).", "HSE06-D3(BJ) single point in VASP, after a rough start in RPBE, 14 runs (154 to 160 atoms): 1,070 to 1,913 s each on 32 vCPUs (AMD EPYC, Intel Xeon).", "rev-vdW-DF2 single point of a molecule in VASP, after a rough start in RPBE, 3 runs (3 to 6 atoms): 31 to 42 s each on 8 vCPUs (AMD EPYC, Intel Xeon).", "RPBE single point of a molecule in VASP, after a rough start in RPBE, 3 runs (3 to 6 atoms): 17 to 24 s each on 8 vCPUs (AMD EPYC, Intel Xeon).", "HSE06-D3(BJ) single point of a molecule in VASP, after a rough start in RPBE, 3 runs (3 to 6 atoms): 24 to 34 s each on 8 vCPUs (AMD EPYC, Intel Xeon).", "r²SCAN+rVV10 force constants by finite differences in VASP, 13 runs (154 to 160 atoms): 2,958 to 13,556 s each on 32 vCPUs (AMD EPYC, Intel Xeon).", "r²SCAN+rVV10 force constants by finite differences in VASP, 3 runs (3 to 6 atoms): 363 to 1,050 s each on 8 vCPUs (AMD EPYC, Intel Xeon)."]}